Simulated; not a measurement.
{"formula": "BPSe4", "space_group": "I-4", "property": "Seebeck coefficient against doping and temperature", "of": {"carriers": "holes"}, "method": {"name": "Boltzmann equation at a constant relaxation time, on r²SCAN's bands with spin–orbit coupling", "program": "The DFT code and BoltzTraP2 26.3.1", "known_error": "In our only tests with gaps over 1 eV in r²SCAN, on three oxides and TiCoSb, whose gaps reach 2.2 eV, it fell short of all 14 measured coefficients, typically by a third."}, "notes": ["BoltzTraP2 interpolated the bands from 167 k-points that symmetry leaves distinct, and misses further points near the edges by about 2 meV.", "Each mass is that of one parabolic band with as many holes and the same conductivity or Seebeck coefficient.", "The values without an axis are for grains of all orientations side by side.", "While one sign of carrier conducts, the coefficient depends on how the relaxation time changes with energy, and not on its length. The second set of values has scattering in proportion to the density of states, which in doped crystals missed measurements by more, nearly always falling short, and sometimes had the wrong sign.", "Doping only moves the Fermi level in the static crystal's bands, which is crude at 10²¹ per cm³. Phonon drag and polarons are left out, and whether the crystal can be so doped or so heated isn't calculated.", "The remaining notes are on the crystal's structure and ground state.", "The gap in r²SCAN is typically 20 to 30% too narrow, by our tests."], "values": {"net_doping_per_cm3": [1e+18, 1e+19, 1e+20, 1e+21], "seebeck_coefficient_microvolt_per_K": {"300 K": [409, 218, 80, 66], "600 K": [529, 335, 177, 112], "900 K": [640, 444, 267, 148]}, "seebeck_coefficient_with_scattering_by_density_of_states_microvolt_per_K": {"300 K": [358, 166, 29, -29], "600 K": [444, 249, 75, -31], "900 K": [518, 321, 135, -3]}, "seebeck_coefficient_by_axis_microvolt_per_K": {"a": {"300 K": [420, 229, 90, 73], "600 K": [548, 354, 195, 124], "900 K": [663, 467, 288, 160]}, "c": {"300 K": [398, 208, 68, 52], "600 K": [506, 312, 150, 86], "900 K": [604, 409, 231, 118]}}, "conductivity_over_relaxation_time_1e18_per_ohm_m_s": {"300 K": [0.051, 0.5, 4.2, 26], "600 K": [0.042, 0.42, 3.6, 22], "900 K": [0.03, 0.3, 2.7, 19]}, "conductivity_over_relaxation_time_by_axis_1e18_per_ohm_m_s": {"a": {"300 K": [0.037, 0.37, 3.6, 27], "600 K": [0.035, 0.34, 3.2, 23], "900 K": [0.027, 0.27, 2.6, 20]}, "c": {"300 K": [0.078, 0.75, 5.5, 24], "600 K": [0.057, 0.56, 4.4, 20], "900 K": [0.036, 0.35, 3.0, 17]}}, "undoped_seebeck_coefficient_microvolt_per_K": {"900 K": 86}, "undoped_seebeck_coefficient_with_scattering_by_density_of_states_microvolt_per_K": {"900 K": 314}, "undoped_seebeck_coefficient_by_axis_microvolt_per_K": {"a": {"900 K": 134}, "c": {"900 K": 16}}, "undoped_conductivity_over_relaxation_time_1e18_per_ohm_m_s": {"900 K": 0.00057}, "undoped_conductivity_over_relaxation_time_by_axis_1e18_per_ohm_m_s": {"a": {"900 K": 0.0005}, "c": {"900 K": 0.0007}}, "undoped_carriers_of_each_sign_per_cm3": {"900 K": 1e+16}, "fermi_level_below_the_valence_band_top_eV": {"300 K": [-0.06, 0.01, 0.13, 0.33], "600 K": [-0.18, -0.06, 0.09, 0.29], "900 K": [-0.36, -0.18, 0.01, 0.24]}, "conductivity_mass_in_electron_masses": {"300 K": [0.56, 0.57, 0.67, 1.1], "600 K": [0.67, 0.68, 0.78, 1.3], "900 K": [0.93, 0.94, 1.0, 1.5]}, "seebeck_mass_in_electron_masses": {"300 K": [0.52, 0.52, 0.6, 2.3], "600 K": [0.66, 0.67, 0.84, 2.1], "900 K": [1.0, 1.1, 1.2, 2.0]}, "highest_power_factor_over_relaxation_time_1e10_W_per_m_K2_s": {"300 K": 11, "600 K": 28, "900 K": 41}, "doping_at_that_power_factor_per_cm3": {"300 K": 1e+21, "600 K": 1e+21, "900 K": 1e+21}, "seebeck_coefficient_at_that_power_factor_microvolt_per_K": {"300 K": 66, "600 K": 112, "900 K": 148}, "with_a_coefficient_of_at_least_100_microvolt_per_K": {"highest_power_factor_over_relaxation_time_1e10_W_per_m_K2_s": {"300 K": 2.8}, "doping_at_that_power_factor_per_cm3": {"300 K": 4e+19}, "seebeck_coefficient_at_that_power_factor_microvolt_per_K": {"300 K": 123}}, "gap_of_these_bands_eV": 1.46}, "structure": {"cell": {"a": 5.707, "c": 8.546}, "sites": [["B", "2a", 0, 0, 0], ["P", "2c", 0, 0.5, 0.25], ["Se", "8g", 0.2113, 0.234, 0.1181]], "relaxed_in": "r²SCAN", "starting_structure": "a calculated one from the Open Quantum Materials Database"}, "ground_state": {"method": "r²SCAN", "program": "dft", "energy_above_hull_meV_per_atom": 22, "magnetic_order": "none"}, "notes_on_the_results": {"notes": ["The bands have a gap of 1.46 eV, against a gap of 1.50 eV without spin–orbit coupling.", "Within 0.3 eV of their top, the valence bands have maxima at Γ (one valley) and at a point near k = (0.69, 0, 0) (4 valleys, in one spin–orbit branch, 0.24 eV lower). Here k is in the reciprocal axes of the conventional cell. Valleys with a barrier of under 15 meV between them count as one. Where the coupling parts the spins, a valley that is named for a point may lie beside it.", "The undoped values hang on the gap, and the coefficient above all on the assumption that electrons and holes have the same relaxation time. At 900 K they hold only for a perfect crystal, since a real one's defects can outnumber so few carriers. At 300 and 600 K the gap is too wide for the sums to give them.", "The highest power factor is sought among the dopings of 10¹⁷ to 10²¹ per cm³ that give the coefficient the carriers' own sign, and leave the Fermi level within 0.5 eV of the gap. At 300, 600 and 900 K it is still rising at one of those limits. At 300 K its coefficient is under 100 μV/K in size, so the carriers' own conduction of heat would leave a poor thermoelectric."]}, "run_times": {"this_property": ["r²SCAN+SOC single point with band energies, 3 runs (6 atoms, 4×4×4 k-mesh): from 5 s (bands at 55 k-points) to 26 s (bands at 100 k-points) on 16 vCPUs, summing to 49 s.", "BoltzTraP2, band interpolation and Boltzmann transport (6 atoms, 12 bands, 167 irreducible k-points): 3 s on 4 vCPUs (AMD EPYC).", "BoltzTraP2, band interpolation and search for valleys (6 atoms, 12 bands, 167 irreducible k-points): 2 s on 4 vCPUs (AMD EPYC).", "Together these used 13 vCPU-minutes."]}}